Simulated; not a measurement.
{"formula": "Y6Cu5Ag", "space_group": "Cmmm", "property": "Bader charges", "method": {"name": "r²SCAN, with Bader's analysis of the density", "program": "our DFT code", "known_error": "In our tests on over 100 crystals, our DFT code's and VASP's mean charges of an element differed by 0.01 e in the median, and by about 0.3 e at most, in perchlorates, where our DFT code's match a calculation with all the electrons."}, "notes": ["Sites are numbered by element in the order of the structure's list, and are given only where an element's atoms differ by 0.05 e or more.", "A Bader charge is not an oxidation state: in a salt it's usually smaller, and in an alloy it also counts how the atoms share the space.", "Our own script averages the atoms' charges, and gives any maximum of the density on a bond between two like atoms of a non-metal or metalloid to those atoms.", "Electrons between the atoms, as in an electride, count as an atom's unless the density has a maximum there."], "structure": {"cell": {"a": 4.937, "b": 14.809, "c": 6.991}, "sites": [["Y", "4k", 0, 0, 0.2432], ["Y", "8n", 0, 0.3305, 0.247], ["Cu", "2b", 0.5, 0, 0], ["Cu", "4i", 0, 0.1654, 0], ["Cu", "4j", 0, 0.1656, 0.5], ["Ag", "2c", 0.5, 0, 0.5]], "relaxed_in": "r²SCAN", "starting_structure": "a calculated one from the Alexandria database"}, "values": {"mean_charges_e": {"Y": 1.52, "Cu": -1.51, "Ag": -1.58}, "charges_of_unlike_sites_e": {"Cu1": -1.48, "Cu2": -1.55, "Cu3": -1.48}, "mean_basin_volumes_Å3": {"Y": 16.8, "Cu": 25.2, "Ag": 28.6}}, "ground_state": {"method": "r²SCAN", "program": "our DFT code", "energy_above_hull_meV_per_atom": 24, "magnetic_order": "none"}, "run_times": {"this_property": ["Our DFT code, r²SCAN single point with Bader charges (12 atoms, 360 k-points): 18 s on 16 vCPUs (AMD EPYC)."]}}